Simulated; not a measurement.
{"formula": "Cr5Rh6Al", "space_group": "Immm", "property": "relaxed structure and formation energy", "method": {"name": "r²SCAN", "program": "dft", "known_error": "On magnetic metals in our tests, it missed measured formation enthalpies by 0.08 eV per atom and volumes by 2% on average. Its competing phases and elements may have used any of our builds. Put on one zero, their energies agreed within 0.13 meV per atom in nine of ten, but about one magnetic run in fifty ended in another state."}, "notes": ["A learned potential took the relaxation's first steps, and DFT finished it. No distortion of lower symmetry was looked for, except any that an order of spins or orbitals brings, so the crystal may be unstable against one.", "In our tests the cohesive energies of 22 transition metals missed by 0.4 eV per atom on average, and a compound carries its elements' errors in proportion.", "The states at the Fermi level are averaged over about 0.1 eV.", "A label such as Cr1 counts that element's sites, in the structure's order.", "The formation energy is relative to antiferromagnetic bcc Cr, fcc Rh and fcc Al.", "Our list of phases has no other structure of this formula, so none was compared.", "r²SCAN puts the magnetic metals Cr, Fe and Co too low in energy beside many of their compounds, so one that has been made can seem unstable, most of all where that element is among its competing phases. In our tests, the formation energies of CoSb, Co₂P, Zr₂Co, HfCo₂, FeGe, FeSi and Cr₃Si lay about 0.1 to 0.2 eV per atom above measured ones, but those of Pt's alloys with Cr or Fe (CrPt₃, FePt, FePt₃ and Fe₃Pt) lay about as far below.", "r²SCAN can give a metal moments that are too large, or that the real one lacks, and can choose the wrong order.", "r²SCAN's large moments on Cr made several metals' volumes over 5% too large in our tests."], "values": {"formation_energy_eV_per_atom": -0.292, "energy_above_hull_meV_per_atom": 35, "cohesive_energy_eV_per_atom": 4.77, "band_gap_eV": 0.0, "states_at_fermi_level_per_eV_per_atom": 0.8, "unenhanced_sommerfeld_coefficient_mJ_per_K2_per_mol_of_atoms": 1.88, "density_g_per_cm3": 9.21, "volume_Å3_per_atom": 13.58, "magnetic_order": "antiferromagnetic", "kind_of_order_is_decided_in_this_method": true, "net_moment_μB_per_formula_unit": 0.0, "dimensions_of_bonding": 3, "is_polar": false, "nearest_neighbours_Å": {"Rh–Al": 2.52, "Cr–Rh": 2.56}, "neighbours": {"Cr1": "8 Rh (4 at 2.69 and 4 at 2.76 Å) and 4 Cr at 2.70 Å [cuboctahedron]", "Cr2": "8 Rh (2 at 2.56, 4 at 2.58 and 2 at 2.65 Å), 2 Cr at 2.78 Å and 2 Al at 2.92 Å [cuboctahedron]", "Cr3": "8 Rh (2 at 2.64, 2 at 2.68 and 4 at 2.70 Å) and 4 Cr (2 at 2.70 and 2 at 2.78 Å) [cuboctahedron]", "Rh1": "2 Al at 2.52 Å, 6 Cr (2 at 2.64, 2 at 2.65 and 2 at 2.76 Å) and 5 Rh (4 at 2.80 and 1 at 3.11 Å)", "Rh2": "7 Cr at 2.56 to 2.70 Å, 1 Al at 2.57 Å and 4 Rh (2 at 2.80 and 2 at 2.81 Å) [cuboctahedron]", "Al": "8 Rh (4 at 2.52 and 4 at 2.57 Å) and 4 Cr at 2.92 Å [distorted cuboctahedron]"}, "shortest_distances_of_other_pairs_Å": {"Al–Al": 3.97}, "lowest_mixture_of_other_formulas": [{"formula": "CrRh", "space_group": "Pmma", "share_of_atoms": 0.8, "formation_energy_eV_per_atom": -0.159, "structure_is_by_analogy": true}, {"formula": "CrRh6Al5", "space_group": "Immm", "share_of_atoms": 0.2, "formation_energy_eV_per_atom": -1.003, "structure_is_by_analogy": true}], "energy_above_that_mixture_meV_per_atom": 35}, "structure": {"cell": {"a": 3.974, "b": 6.937, "c": 11.827}, "sites": [["Cr", "2a", 0, 0, 0], ["Cr", "4i", 0, 0, 0.3188], ["Cr", "4j", 0.5, 0, 0.154], ["Rh", "4h", 0, 0.2244, 0.5], ["Rh", "8l", 0, 0.2632, 0.1666], ["Al", "2d", 0.5, 0, 0.5]], "relaxed_in": "r²SCAN", "before_relaxation": {"source": "a calculated one from the Alexandria database", "space_group": "Immm", "cell": {"a": 3.901, "b": 7.131, "c": 11.66}, "sites": [["Cr", "2a", 0, 0, 0], ["Cr", "4i", 0, 0, 0.3145], ["Cr", "4j", 0.5, 0, 0.1528], ["Rh", "4h", 0, 0.2285, 0.5], ["Rh", "8l", 0, 0.2605, 0.1682], ["Al", "2d", 0.5, 0, 0.5]]}}, "notes_on_the_results": {"notes": ["The hull is built from a list of measured and predicted phases of these elements, in the same method. Most of those were relaxed by a learned potential and then loosely by DFT, which in a few left the potential's cell as it was. Where a further search of such a phase's structure and magnetic order ended lower and lowers the hull, that result counts."]}, "run_times": {"relaxation_and_ground_state": ["The learned potential PET-OMat, first guess at the structure, which DFT may not use (12 atoms): 7 s on 4 vCPUs (Intel Xeon).", "r²SCAN single point, 13 runs: from 13 s (12 atoms, 72 k-points, spin-polarised) to 39 s (12 atoms, 243 k-points, spin-polarised, light settings) on 4 vCPUs (Intel Xeon), summing to 5.8 min.", "r²SCAN single point, 32 runs (spin-polarised): from 8 s (24 atoms, 160 k-points, light settings) to 2.0 min (24 atoms, 216 k-points, light settings) on 16 vCPUs, summing to 24 min.", "r²SCAN relaxation, 12 runs (spin-polarised): from 21 s (24 atoms, 120 k-points, 5 steps) to 2.8 min (24 atoms, 135 k-points, 10 steps) on 16 vCPUs, summing to 19 min.", "r²SCAN single point with band energies (24 atoms, 288 k-points, bands at 147 k-points, spin-polarised): 2.2 min on 16 vCPUs (Intel Xeon).", "Together these used 12 vCPU-hours."]}}